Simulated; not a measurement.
{"formula": "CaGeCl4", "space_group": "C2", "property": "refractive index and optical absorption", "method": {"name": "r²SCAN+rVV10 by independent particles, moved to HSE06's gap, without excitons, local fields, phonons or spin–orbit coupling", "program": "dft", "known_error": "In our tests on 54 crystals with direct gaps over 1.2 eV, it missed the refractive index measured below the gap by 3% on average, while Abbe numbers were about a quarter too high, and absorption near the edge was often only half the measured."}, "notes": ["Local fields would lower the index and the absorption most for light polarised perpendicular to its layers. In our tests on four layered semiconductors, that index less the one within the layers was 0.2 to 0.6 too high, so a large birefringence may be half the real one, and a small one many times too small or of the wrong sign.", "The onsets rest on HSE06's gap, which is too narrow in such halides, and leave out excitons, which lower a real edge and so take back part of that error. In our tests on five, that gap lay from 1.5 eV under the measured edge of absorption to 0.3 above it.", "Coordinates of k are in the reciprocal axes of the conventional cell.", "The remaining notes are on the crystal's structure and ground state.", "The gap of a halide in r²SCAN+rVV10 is typically 25 to 35% too narrow, by our tests."], "values": {"refractive_index_at_long_wavelengths": 1.9, "electronic_permittivity": 3.61, "refractive_index_at_589_nm": 1.95, "refractive_index_at_589_nm_by_polarisation": {"nearly perpendicular to the bc plane": 1.9, "along b": 1.95, "at 8° from c": 2.0}, "birefringence_at_long_wavelengths": 0.091, "birefringence_at_589_nm": 0.103, "abbe_number": 24, "onset_of_direct_absorption_at_1_per_μm_eV": 4.63, "onset_above_band_gap_eV": 0.43, "onset_of_direct_absorption_at_10_per_μm_eV": 5.01, "direct_absorption_at_589_nm_per_μm": 0, "efficiency_of_an_ideal_solar_cell_0.5_μm_thick_by_direct_absorption_percent": 0.0}, "structure": {"cell": {"a": 13.297, "b": 4.095, "c": 6.868, "beta": 120.16}, "sites": [["Ca", "2a", 0, 0, 0], ["Ge", "2b", 0, 0.5414, 0.5], ["Cl", "4c", 0.1226, 0.5037, 0.9521], ["Cl", "4c", 0.1256, 0.9374, 0.4623]], "relaxed_in": "r²SCAN+rVV10", "starting_structure": "a calculated one from the Open Quantum Materials Database"}, "ground_state": {"method": "r²SCAN+rVV10", "program": "dft", "energy_above_hull_meV_per_atom": 52, "magnetic_order": "none"}, "notes_on_the_results": {"notes": ["Every transition is moved up by 0.66 eV, which makes the least direct gap 4.60 eV, as in HSE06. The band gap in HSE06 is 4.21 eV, and without phonons nothing is absorbed between the two.", "The transition across r²SCAN+rVV10's least direct gap, at the zone-boundary point k = (1, 0, −0.5), is allowed: its Kane energy 2|p|²/m is 1.37 eV, as a mean over polarisations.", "Some polarisation reaches 1 per μm at 4.60 eV, and at 4.93 eV all of them do, a spread of 0.33 eV. The first polarisation lies at 27° from c and the last along b, 90° apart.", "Up to 12 eV, the mean ε₂, smoothed by 0.1 eV, has peaks of 5.0 at 5.7 eV and 5.4 at 7.5 eV."]}, "run_times": {"this_property": ["HSE06 single point with band energies (6 atoms, 36 k-points, bands at 4 k-points): 6 s on 16 vCPUs (Intel Xeon).", "r²SCAN+rVV10 single point with independent-particle optics (6 atoms, 108 k-points, 61 bands, k·p interpolation between the k-points): 43 s on 4 vCPUs (Intel Xeon).", "r²SCAN+rVV10 single point with independent-particle optics (6 atoms, 108 k-points, 1 k-point for the optics, 20 empty bands): 33 s on 4 vCPUs (Intel Xeon).", "Together these used 6.7 vCPU-minutes."]}}